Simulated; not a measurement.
{"formula": "Ni2AuGa2", "space_group": "P4/mbm", "property": "orbital make-up of the electronic states", "method": {"name": "r²SCAN, with Löwdin's projections of the states", "program": "our DFT code", "known_error": "In our tests on 61 crystals, our DFT code and VASP agreed within 0.05 eV on a centre and 1 point on a share nine times in ten, but another choice of orbitals often changes a share by 10 to 60% of itself, and typically moves a centre by 0.1 eV, or by 0.3 for an early metal's d and 0.7 for a metal's p."}, "notes": ["Our DFT code projects the states on free atoms' orbitals, made orthogonal by Löwdin's method, and our own script averages over energy, so counts and shares are approximate.", "A shell's centre is the mean energy of the middle 80% of its filled states, over all its element's atoms, and its marks are the means around their 10% and 90% points. Its count includes its share of the bonds, so a formally empty shell has one too.", "Energies are from the Fermi level, and states are counted down to −12 eV, or −17 for Ga 4s and Ga 4p. A shell may have gaps between its marks, so its centre is a mean and needn't be a level. Weight in a distant band can pull a mark far out, and the centre too.", "Densities of states are of both spins, and are converged to about 5%, except beside narrow peaks and in dips. Those at the Fermi level are averaged over about 0.1 eV, so beside a steep edge they take in its tail.", "The rest of the states lies in shells that aren't named, such as most elements' outer s, or in no orbital, as between the atoms. Most metals' empty p shells aren't projected on, so their neighbours' counts and shares take in part of that weight.", "These states are calculated without spin–orbit coupling, which would split Au 5d."], "structure": {"cell": {"a": 6.931, "c": 2.767}, "sites": [["Ni", "4g", 0.1331, 0.6331, 0], ["Au", "2a", 0, 0, 0], ["Ga", "4h", 0.3374, 0.8374, 0.5]], "relaxed_in": "r²SCAN", "starting_structure": "a calculated one from the Alexandria database"}, "values": {"filled_shells": {"Ni 3d": {"electrons_per_atom": 8.9, "centre_eV": -1.98, "lower_mark_eV": -3.7, "upper_mark_eV": -1.0}, "Au 5d": {"electrons_per_atom": 9.6, "centre_eV": -4.97, "lower_mark_eV": -6.6, "upper_mark_eV": -2.7}, "Ga 4s": {"electrons_per_atom": 1.2, "centre_eV": -7.36, "lower_mark_eV": -10.3, "upper_mark_eV": -2.9}, "Ga 4p": {"electrons_per_atom": 2.5, "centre_eV": -4.32, "lower_mark_eV": -8.6, "upper_mark_eV": -0.9}}, "states_at_the_fermi_level_per_eV_per_atom": 0.4, "mean_states_per_eV_per_atom_in_ranges_from_the_fermi_level": {"−1.5 to 0 eV": 0.88, "−0.3 to 0 eV": 0.42, "0 to 0.3 eV": 0.32, "0 to 1.5 eV": 0.24}, "shares_at_the_fermi_level_percent": {"Ni 3d": 53, "Ga 4p": 27, "Au 5d": 6, "Ga 4s": 3, "the rest": 10}, "states_at_the_fermi_level_per_eV_per_atom_of_its_element": {"Ni 3d": 0.53, "Au 5d": 0.12, "Ga 4s": 0.034, "Ga 4p": 0.27}}, "ground_state": {"method": "r²SCAN", "program": "our DFT code", "energy_above_hull_meV_per_atom": 66, "magnetic_order": "none"}, "notes_on_the_results": {"notes": ["Within 1.5 eV of the Fermi level the density of states, per eV and atom and averaged over about 0.1 eV, is highest (2.38) at −1.40 eV. It stays above half of that from −2.78 to −1.18 eV, which reaches beyond those 1.5 eV. Within 1.5 eV of the Fermi level it is lowest (0.18) at +1.05 eV."]}, "run_times": {"this_property": ["Our DFT code, r²SCAN single point with density of states (10 atoms, 325 k-points, 2,400-point k-mesh for the density of states): 20 s on 16 vCPUs (AMD EPYC)."]}}